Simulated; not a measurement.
{"formula": "MnP2S6", "space_group": "C2/c", "property": "magnetocrystalline anisotropy and orbital moments", "method": {"name": "r²SCAN with spin–orbit coupling, in the projected form, by second variation", "program": "dft", "known_error": "On insulators with first-row d³ or high-spin d⁵ ions in our tests, it missed the measured anisotropy by up to 0.35 meV per magnetic atom. On eight of those in the DFT code, second variation missed by up to 0.13 meV, which was half of that crystal's measured value, and gave the wrong sign for one with a tiny anisotropy. r²SCAN has no unique form for spins that can tilt. On 60 random magnets with small cells, in the DFT code but with older PAW data and coarser k-meshes, the spin–orbit part in its multicollinear form, which we trust less, differed from the projected form's by a median of 21%, and had the other sign for 6. In the projected form, second variation came within 10% of self-consistent runs for 56 of the 58 of those that had both."}, "notes": ["These values belong to the calculated collinear order, which may well not be the real one, and another order would have others.", "The anisotropy is for 0 K, and includes the dipolar energy. We haven't tested the orbital moments against measurements.", "The remaining notes are on the crystal's structure and ground state.", "r²SCAN can choose the wrong magnetic order, or give one to a crystal that really has none."], "caution": "Some of these results are doubtful; see the notes after them.", "structure": {"cell": {"a": 12.748, "b": 12.557, "c": 5.707, "beta": 116.45}, "sites": [["Mn", "4e", 0, 0.2166, 0.25], ["P", "8f", 0.2199, 0.4163, 0.6491], ["S", "8f", 0.1087, 0.0848, 0.1243], ["S", "8f", 0.1328, 0.2867, 0.6692], ["S", "8f", 0.1524, 0.4402, 0.2389]], "relaxed_in": "r²SCAN", "starting_structure": "a calculated one from the Alexandria database"}, "values": {"anisotropy_constant_MJ_per_m3": 0.023, "anisotropy_energy_meV_per_magnetic_atom": 0.029, "easy_axis": "[−0.71 0 1]", "hard_axis": "[0.38 0 1]", "direction_is_clear_of_the_known_error": false, "orbital_moments_μB": {"spins along [−0.71 0 1]": {"Mn": 0.005}, "spins along b": {"Mn": 0.005}}}, "ground_state": {"method": "r²SCAN", "program": "dft", "energy_above_hull_meV_per_atom": 63, "magnetic_order": "antiferromagnetic"}, "notes_on_the_results": {"notes": ["In the calculated order, spins are parallel out to 5.71 Å, and opposed in all of the Mn–Mn pairs at 5.77 Å and in all at 6.14 Å. The real crystal's pattern can be another.", "Spin–orbit coupling is added to the collinear state by second variation. In r²SCAN the spin moments within atomic spheres are Mn ±4.18 μB. Without spin–orbit coupling, and on a rough k-mesh, the gap is about 2.2 eV.", "The easiest direction comes out as [−0.71 0 1]. Spins along b cost 0.0293 meV per magnetic atom more, and along [0.38 0 1], the hardest, 0.0396. The barrier between the first two is K = 0.0229 MJ/m³. K is less than semilocal functionals usually miss by in an insulator, so which direction is easier isn't settled.", "In meV per magnetic atom, the energy along b less that along [−0.71 0 1] is made of +0.0192 from spin–orbit coupling in second variation and +0.0100 from the dipolar fields between the atoms (without a sample's shape). Half the change in each element's spin–orbit energy is Mn +0.0202, P +0.0015, S −0.0023. That splits what two elements cause together equally between them, and would add up to the first part if second order were exact.", "Orbital moments are means over a site's atoms, projected on orthogonalised (Löwdin) atomic orbitals, in second variation, and positive where parallel to the atom's spin.", "The dipolar part is summed over the spin density of the run without spin–orbit coupling. It leaves out each atom's field on itself, taking an atom to be all the points that lie nearest to it. With touching spheres as the atoms, it would be +0.0101 meV per magnetic atom, in place of +0.0100.", "In its projected form, r²SCAN sees the spin density only along the direction that is being tested, so a tilt of the spins away from that direction has no exchange field.", "The finest k-mesh has 192 points, with a smearing of 0.05 eV. The directions are compared by their free energies at that smearing. The PAW data and the cutoff, of 528 eV, are the defaults of the DFT code.", "The remaining notes are on the crystal's structure and ground state.", "Another structure of this formula, one from Alexandria in space group C2, lies 13 meV per atom below the crystal.", "Without a U, the gap in r²SCAN of a compound with moments on an open d shell can be several times too narrow."]}, "run_times": {"this_property": ["r²SCAN single point (18 atoms, 24 k-points, spin-polarised): 60 s on 4 vCPUs (Intel Xeon).", "NumPy and SciPy, dipolar sum over the spin density: 45 s on 4 vCPUs (Intel Xeon).", "r²SCAN single point with force-theorem magnetic anisotropy, continued from the converged state, 2 runs (18 atoms, 24 k-points, spin-polarised): 2.7 min and 7.8 min (192-point k-mesh for the non-self-consistent bands) on 4 vCPUs (Intel Xeon).", "Together these used 49 vCPU-minutes."]}}